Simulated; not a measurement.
{"film": "amorphous In–Zn oxide (In:Zn = 2:1)", "defect": "an oxygen vacancy", "method": "Plane-wave PAW DFT in VASP 6.6.1, with the potentials In_d, Ga_d_GW, Zn, O and H, at 450 eV, in a periodic amorphous cell of about 72 metal atoms, made self-consistent at the one k-point (¼, ¼, ¼). Each run begins with a rough one in PBEsol, which in a charged cell gives a BRMIX warning, as it starts from neutral atoms. Every run is a single point at a structure that r²SCAN relaxed in our DFT code, in a cell that a learned potential had quenched. A defect's structure is a minimum from a search about one site. It needn't be the lowest there, nor its charge the stable one. The cell has one defect for about 100 O, and a uniform background cancels any charge. Its O are matched to the perfect film's by the least movement, which also names any vacant site, and a distance from the defect is from the nearest of that site and its H. r²SCAN and LAK are meta-GGAs, and HSE06 is a screened hybrid. A shift is a core electron's binding energy, as XPS sees it, less its element's mean in the perfect cell. An initial-state shift has no hole, and is that of the depth of r²SCAN's 1s level, for the metals too. A shift with the hole comes from the cost in total energy of taking an electron from one atom's O 1s, In 3d, Ga 2p or Zn 2p shell and out of the cell, while the valence electrons relax, without spin, and the atoms and the other core electrons are held. That cost less the 1s level's depth is set against its mean over eight O, or two atoms of that metal, drawn at random from the perfect cell, and the difference is added to the initial-state shift. A defect's cell is aligned with the perfect one on the levels of the half of the atoms that lie furthest from the defect. The atoms described are any hydroxyl's O, the nearest metal to any H on metal and, where electrons are trapped, the nearby metal or pair of metals whose spheres gain most s electrons in r²SCAN. Beside an H, those must also match the metals that hold the electrons in our DFT code. If that leaves no O or no metal, the most changed one is added, which is that within 4 Å whose 1s level the defect moves most, up or down. In, Ga and Zn count as bonded to O within 2.65, 2.35 and 2.5 Å, and to H within 2.45, 2.2 and 2.25, and H to O within 1.3.", "film's_making": "The film is modelled by 8 cubic, periodic and stoichiometric cells of 168 atoms, with no surface and no hydrogen of their own. A learned potential cooled each from a melt, at 30 K/ps from 1,900 to 700 K, at no pressure. Most compositions were cooled more slowly, but those like this one then tend to crystallise. r²SCAN relaxed the cells to zero pressure, though a cube keeps a shear stress of about 1 GPa, and aged them: it put a vacancy (neutral, and +2) or a proton at each O, or a hydride beside each metal atom, relaxed, undid that and relaxed again, and kept any form that was over 0.04 eV lower with no O–O or metal–metal bond. A wider search can still find lower ones. A sputtered or ALD film isn't made so, and its structure may differ.", "known_errors": "An initial-state shift can have the wrong sign beside a defect: in our first 450 or so defects, r²SCAN's hole added 0.4 to 1.0 eV at a hydroxyl, and took 0.3 to 1.0 eV from a metal with trapped electrons, 0.2 ± 0.1 from a hydride's metal and 0.1 ± 0.2 from an O beside a vacancy. Beside a charged defect that was alone, with no free carriers, the shifts would be roughly 0.2 eV higher for each positive charge and lower for each negative one, which can be 100% of them, and that isn't added. The few drawn atoms leave the zero of the shifts with a hole unsure by about 0.04 eV, or 8% of a shift of 0.5 eV. In five defects' cells, a cutoff of 600 eV or four k-points moved r²SCAN's shifts by at most 0.01 eV, or 2% of their mean size. Between gases, such shifts were within about 5% of those of PySCF with all electrons, though each metal had only two or three gases. No larger cell was tried, and no second code has repeated a film.", "lab_check": "Against hydroxyls' measured O 1s shifts in eight crystalline hydroxides and oxyhydroxides, r²SCAN's were 14% (0.16 eV) off on average, mostly too small, which passes our bar of 25%. LAK's and HSE06's were 12% off. In amorphous InGaZnO₄, ZnGa₂O₄ and ZnAl₂O₄, seven separations of O 1s from a metal's line, less the same in that metal's own oxide, were 92% (0.23 eV) off in r²SCAN, which misses that bar, though the sources themselves scatter by 0.1 to 0.3 eV. The shifts of metal–metal bonds in GaSe and InSe had the right sign and were 33% too small, but are too few for a test. No shift at a vacancy or a hydride was checked.", "series": "XPS shifts: oxygen vacancies in amorphous In–Zn oxide (In:Zn = 2:1)", "cell": {"name": "cell 8, site 113", "atoms_with_no_defect": "In48 Zn24 O96", "side_Å": 13.08, "film's_density_g/cm³": 6.48}, "charge": "+2", "metals_about_the_vacant_site_in_the_perfect_film": "In2Zn", "atoms_within_4_Å_of_the_defect_or_described_below,_by_their_numbers_in_this_cell,_xyz_in_Å": "the vacant site: 0.00 0.00 0.00; O 127: 1.81 -0.48 -0.27; In 44: 0.23 1.34 -1.55; Zn 69: -1.39 -1.64 -1.02; O 118: -0.89 -0.29 -2.34; O 147: 1.12 2.30 0.00; O 163: -0.83 1.29 2.52; In 40: 2.07 -1.34 1.69; Zn 51: 1.71 -2.23 -1.13; O 87: 0.22 -2.05 2.22; In 16: 2.90 1.26 0.22; O 84: -3.01 -1.12 -0.18; O 130: -0.15 -3.07 -1.12; Zn 70: -1.39 2.71 1.42; O 143: 2.62 0.65 2.36; O 136: -2.92 2.09 0.16; Zn 67: -2.81 -1.91 1.55; O 138: 1.37 1.22 -3.33; O 96: -1.01 2.74 -2.55; O 131: 2.12 -3.25 0.48", "about_this_form": ["The film doesn't go back once this defect is undone, so its changes include a lasting rearrangement."], "atoms": [{"line": "O 1s of atom 163", "is": "the most changed O within 4 Å", "neighbours_(and_how_many_O_each_metal_has)": "Zn at 1.88 Å (4 O), Zn at 2.01 Å (5 O), In at 2.12 Å (6 O)", "from_the_defect_Å": 2.95, "in_the_perfect_film": "Zn at 1.90 Å (4 O), In at 2.05 Å (5 O), In at 2.13 Å (5 O), Zn at 2.46 Å (5 O)", "moved_from_there_Å": 1.43, "initial-state_shift_in_r²SCAN_eV": -0.87, "of_which_the_change_from_the_perfect_film_eV": -0.74, "shift_with_the_hole_eV": {"r²SCAN": -0.95, "LAK": -0.97, "HSE06": -1.02}}, {"line": "Zn 2p of atom 69", "is": "the most changed metal within 4 Å", "neighbours": "O at 1.90, 1.90 and 1.96 Å; nearest metal Zn at 2.95 Å", "from_the_defect_Å": 2.38, "in_the_perfect_film": "O at 1.96, 1.96, 2.00 and 2.03 Å; nearest metal Zn at 2.98 Å", "moved_from_there_Å": 0.46, "initial-state_shift_in_r²SCAN_eV": 0.73, "of_which_the_change_from_the_perfect_film_eV": 0.82, "shift_with_the_hole_eV": {"r²SCAN": 0.58, "LAK": 0.6, "HSE06": 0.6}}], "other_atoms_within_4_Å": {"columns": "the atom (and its neighbours), its distance from the defect in Å, its initial-state shift in r²SCAN, and the change in that from the perfect film, in eV", "rows": ["O 127 (In2Zn, was In3Zn) 1.89 -0.01 -0.16", "In 44 (4 O, was 5 O) 2.06 0.52 0.46", "O 118 (In3Zn) 2.52 0.52 0.61", "O 147 (In2Zn, was In2Zn2) 2.56 0.12 -0.30", "In 40 (5 O, was 6 O) 2.99 0.30 0.26", "Zn 51 (4 O) 3.02 0.18 -0.07", "O 87 (In3) 3.03 -0.19 0.12", "In 16 (5 O, was 4 O) 3.17 0.20 -0.45", "O 84 (In2Zn2) 3.22 0.15 -0.02", "O 130 (In3Zn2, was In2Zn2) 3.27 -0.04 0.17", "Zn 70 (4 O) 3.36 -0.15 -0.13", "O 143 (In4, was In3) 3.58 0.53 0.10", "O 136 (In2Zn2) 3.59 -0.20 -0.11", "Zn 67 (4 O) 3.73 0.11 -0.06", "O 138 (In3) 3.81 0.17 0.32", "O 96 (In3Zn) 3.88 0.18 0.01", "O 131 (In3Zn) 3.91 -0.08 0.18"]}, "initial-state_shifts_in_r²SCAN_of_the_cell's_95_O": {"mean_change_from_the_perfect_film_of_the_12_within_4_Å_eV": 0.01, "greatest_eV": {"here": 0.67, "at_the_same_sites_in_the_perfect_film": 0.82}, "number_over_+0.8_eV": {"here": 0, "at_the_same_sites_in_the_perfect_film": 1}}, "rough_addition_to_the_shifts_beside_the_defect_if_it_were_alone,_with_no_background_or_free_carriers,_as_a_point_charge_in_the_film's_calculated_static_permittivity_eV": 0.36, "mean_seconds_for_one_hole_on_16_vCPUs,_with_the_last_two_starting_from_r²SCAN's_orbitals": {"the start in PBEsol": 212, "r²SCAN": 458, "LAK": 554, "HSE06": 2190}, "run_times": ["r²SCAN ground state, with core levels and field gradients, in VASP, 2 runs (167 to 168 atoms): 753 to 1,051 s each on 16 vCPUs (AMD EPYC).", "single points with a core hole in r²SCAN, then LAK, then HSE06, in VASP, 2 runs (167 atoms): 2,871 to 3,962 s each on 16 vCPUs (AMD EPYC, Intel Xeon).", "LAK ground state, with core levels and field gradients, in VASP (167 atoms): 1,029 s on 16 vCPUs (Intel Xeon).", "HSE06 ground state, with core levels and field gradients, in VASP (167 atoms): 2,390 s on 16 vCPUs (Intel Xeon)."]}